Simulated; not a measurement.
{"material": "7 layers of MoSe₂, stacked as AbA BcB CaC AbA BcB CaC AbA", "series": ["7 layers of MoSe₂: the stacking changes", "MoSe₂ in rhombohedral (ABC) stacking: the number of layers changes"], "method": "Plane-wave PAW DFT in VASP, with static nuclei and a dipole correction, for a free-standing stack. It's relaxed in r²SCAN+rVV10 at 380 eV and 12×12 k-points, and again in each of rev-vdW-DF2, optB86b-vdW and LDA, on that method's own lattice. The lattice is the lone layer's. HSE06-D3(BJ) gives single points on the r²SCAN+rVV10 structures, at 350 eV and 6×6 k-points. Levels are generalised Kohn–Sham ones, on the mesh and the lines of symmetry, or for HSE06 on its mesh and at the main method's edges and valleys. Spin–orbit coupling is left out unless it's named, and starts with spin were tried in r²SCAN+rVV10. Each layer's type of structure is assumed, and it may never have been made in that form. The stacking is chosen, and keeps its threefold symmetry. It needn't be the lowest. The FFT grids are set by hand, so that compared runs share them, and VASP warns wherever one is under its accurate size.", "definitions": "A stacking's letters are its planes' sites from the bottom, with capitals for the anions and a space between layers. Two layers are parallel if the sites run the same way from the first plane of each to its second. The binding energy is against the layers alone on the same lattice, per area of one interface, and a spacing is between the facing planes of atoms. The potential's step is the electrostatic potential in the vacuum above less that below, and so is positive where the dipole points up. An electron's vacuum level is that much higher below than above. The polarisation is the dipole per area, which is ε₀ times the step. The moved electrons are those that cross the middle of a gap as the layers are put together.", "known_errors": ["Against measurements, r²SCAN+rVV10's mean absolute error, as a share of their mean, is 16% for the steps of BN's and four dichalcogenides' parallel stacks of 2 to 6 layers (chiefly Wang et al., arXiv:2108.07659, and Cao et al., arXiv:2407.20303; 14 values, mostly too low; 18% in changes between like cases, with 13 of 16 the right way; mark met); 0.3% for hexagonal layers' lattice constants, against their bulk crystals' (11 values, mostly too high; 2.2% in changes between like cases, with 53 of 53 the right way; mark met); 1.6% for the distances between layers' middles, against their bulk crystals' (13 values, mostly too high; 3.4% in changes between like cases, with 67 of 67 the right way; mark met). The marks are our own, and were set beforehand.", "r²SCAN+rVV10's steps are 10% off measured ones in bilayers and 20% in thicker stacks, for BN and dichalcogenides. It puts MoS₂'s above those of WS₂, MoSe₂ and WSe₂, where the one study of all four puts it lowest.", "The LDA has no long-range dispersion. Its binding energies in an early sample of bilayers differ from r²SCAN+rVV10's by 34% (144 cases, mostly below, and 50% at worst).", "Band edges and gaps weren't checked against measurements. These methods' gaps, HSE06's included, are usually under a free layer's quasiparticle gap."], "layers": [{"layer": "MoSe₂", "structure": "trigonal prismatic (H)", "r²SCAN+rVV10": {"own_lattice_constant_A": 3.302, "strain_percent": 0.0, "size_of_its_own_step_V": 0.0}}], "each_layer_against_the_one_below": ["parallel", "parallel", "parallel", "parallel", "parallel", "parallel"], "lattice_constant_A": {"r²SCAN+rVV10": 3.302, "rev-vdW-DF2": 3.294, "optB86b-vdW": 3.291, "LDA": 3.244}, "binding_energy_meV_per_A2": {"r²SCAN+rVV10": 21.79, "LDA": 12.83}, "spacings_from_the_bottom_A": {"r²SCAN+rVV10": [3.253, 3.243, 3.239, 3.239, 3.242, 3.252], "rev-vdW-DF2": [3.152, 3.153, 3.154, 3.154, 3.152, 3.152], "optB86b-vdW": [3.164, 3.166, 3.166, 3.166, 3.166, 3.165], "LDA": [3.04, 3.043, 3.043, 3.043, 3.043, 3.041]}, "potential's_step_mV": {"r²SCAN+rVV10": -298.7, "rev-vdW-DF2": -330.2, "optB86b-vdW": -316.5, "LDA": -416.2, "HSE06-D3(BJ)": -288.5}, "methods_agree_on_its_sign": "yes", "polarisation_pC_per_m": {"r²SCAN+rVV10": -2.645, "rev-vdW-DF2": -2.924, "optB86b-vdW": -2.802, "LDA": -3.685, "HSE06-D3(BJ)": -2.554}, "rise_of_the_mean_potential_at_the_atoms_from_each_layer_to_the_next_mV": {"r²SCAN+rVV10": [-40.3, -49.6, -50.2, -50.4, -50.3, -55.7], "rev-vdW-DF2": [-43.7, -55.0, -54.9, -54.9, -55.2, -63.7], "rev-vdW-DF2 with spin–orbit coupling": [-43.8, -55.0, -54.9, -55.0, -55.2, -63.6], "optB86b-vdW": [-42.3, -52.7, -52.7, -52.7, -52.8, -60.6], "LDA": [-53.7, -69.2, -69.2, -69.3, -69.3, -81.5], "HSE06": [-38.5, -47.9, -48.6, -48.7, -48.6, -54.4]}, "electrons_moved_up_across_each_gap_1e12_per_cm2": {"r²SCAN+rVV10": [1.4, 1.51, 1.53, 1.53, 1.52, 1.57]}, "gap_eV": {"r²SCAN+rVV10": 0.954, "rev-vdW-DF2": 0.75, "rev-vdW-DF2 with spin–orbit coupling": 0.727, "optB86b-vdW": 0.784, "LDA": 0.613, "HSE06": 1.377}, "valence_and_conduction_edges_against_the_vacuum_above_eV": {"r²SCAN+rVV10": [-5.302, -4.348], "rev-vdW-DF2": [-5.302, -4.553], "rev-vdW-DF2 with spin–orbit coupling": [-5.286, -4.559], "optB86b-vdW": [-5.266, -4.482], "LDA": [-5.271, -4.659], "HSE06": [-5.499, -4.122]}, "their_places": {"r²SCAN+rVV10": ["Γ, with 0%, 0%, 1%, 8%, 29%, 46% and 17% on the layers from the bottom", "0.56 of the way from Γ to K, with 24%, 39%, 25%, 10%, 2%, 0% and 0% on the layers from the bottom"], "rev-vdW-DF2 with spin–orbit coupling": ["Γ, with 0%, 0%, 0%, 5%, 25%, 50% and 20% on the layers from the bottom", "0.56 of the way from Γ to K, with 26%, 39%, 24%, 9%, 2%, 0% and 0% on the layers from the bottom"], "HSE06": ["Γ, with 0%, 0%, 1%, 9%, 30%, 44% and 15% on the layers from the bottom", "0.56 of the way from Γ to K, with 22%, 38%, 26%, 11%, 3%, 1% and 0% on the layers from the bottom"]}, "r²SCAN+rVV10_structure": {"cell_A": [[2.8598, -1.6511, 0.0], [2.8598, 1.6511, 0.0], [0.0, 0.0, 57.0]], "fractional_positions": {"Se": "0.0000 0.0000 0.1252; 0.0000 0.0000 0.1835; 0.3333 0.3333 0.2406; 0.3333 0.3333 0.2989; 0.6667 0.6667 0.3558; 0.6667 0.6667 0.4140; 0.0000 0.0000 0.4709; 0.0000 0.0000 0.5292; 0.3333 0.3333 0.5860; 0.3333 0.3333 0.6443; 0.6667 0.6667 0.7011; 0.6667 0.6667 0.7594; 0.0000 0.0000 0.8165; 0.0000 0.0000 0.8748", "Mo": "0.3333 0.3333 0.1543; 0.6667 0.6667 0.2697; 0.0000 0.0000 0.3849; 0.3333 0.3333 0.5000; 0.6667 0.6667 0.6151; 0.0000 0.0000 0.7303; 0.3333 0.3333 0.8456"}}, "run_times": ["r²SCAN+rVV10 relaxation in VASP, 3 runs (3 atoms): 43 to 144 s each on 8 vCPUs (AMD EPYC).", "r²SCAN+rVV10 relaxation in VASP (21 atoms): 1,515 s on 32 vCPUs (AMD EPYC).", "r²SCAN+rVV10 single point and bands in VASP (21 atoms): 1,091 s on 32 vCPUs (AMD EPYC).", "rev-vdW-DF2 relaxation in VASP, 2 runs (3 atoms): 72 to 89 s each on 8 vCPUs (AMD EPYC).", "rev-vdW-DF2 relaxation in VASP (21 atoms): 460 s on 32 vCPUs (AMD EPYC).", "rev-vdW-DF2 single point and bands in VASP (21 atoms): 246 s on 32 vCPUs (AMD EPYC).", "rev-vdW-DF2 single point and bands with spin–orbit coupling in VASP (21 atoms): 1,466 s on 32 vCPUs (AMD EPYC).", "optB86b-vdW relaxation in VASP, 2 runs (3 atoms): 77 to 100 s each on 8 vCPUs (AMD EPYC).", "optB86b-vdW relaxation in VASP (21 atoms): 491 s on 32 vCPUs (AMD EPYC).", "optB86b-vdW single point and bands in VASP (21 atoms): 267 s on 32 vCPUs (Intel Xeon).", "LDA relaxation in VASP, 2 runs (3 atoms): 33 to 37 s each on 8 vCPUs (AMD EPYC).", "LDA relaxation in VASP (21 atoms): 448 s on 32 vCPUs (AMD EPYC).", "LDA single point and bands in VASP (21 atoms): 270 s on 32 vCPUs (Intel Xeon).", "r²SCAN+rVV10 single points with spin in VASP (21 atoms): 1,424 s on 32 vCPUs (AMD EPYC).", "r²SCAN+rVV10 single points of the layers, together and alone, in VASP (21 atoms): 738 s on 32 vCPUs (Intel Xeon).", "HSE06-D3(BJ) single point in VASP (21 atoms): 3,167 s on 32 vCPUs (AMD EPYC)."]}